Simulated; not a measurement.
{"material": "amorphous Zr₈₅Ti₉Al₆ oxide", "family": "amorphous high-κ oxides", "design": {"base": "Zr", "second": "Ti", "second_percent": 9, "third": "Al", "third_percent": 6, "fourth": null, "fourth_percent": 0, "nitrogen": 0}, "nominal_atomic_percent": {"Al": 2.02, "O": 66.33, "Ti": 3.03, "Zr": 28.62}, "method": "One cell of this glass, which learned potentials quenched from the melt and DFT then relaxed. One cell's values scatter about the glass's. Springs kept the hot anions from pairing. So fast a quench leaves more disorder than a real glass has, and the composition may really crystallise or unmix. VASP then calculated the cells in r²SCAN+rVV10 at one k-point, without spin. A cell counts as relaxed if no force is over 0.15 eV/Å. A learned potential proposes how the ions follow a strain or a field, and directions in which it slides are pinned. That can leave one cell's modulus a fifth too high. The moduli are Voigt's averages, an upper bound. Neighbours are counted within 1.32 times the cation's usual distance to its three nearest anions, and their means are over the cations. The mean bond length averages each kind of bond's median. The formation energy is from the elements' crystals and molecules, whose runs had their own cutoff and k-meshes, with no correction. The electrons' responses are plain r²SCAN's. The spectrum is of independent electrons on a finer mesh, with the empty bands raised by HSE06's shift. Tauc's line is fitted where α is 30,000 to 200,000 per cm, and no gap is given where it ends well below the cells' lowest transitions. The index is at 633 nm, from ε∞ in a finite field, with that spectrum's dispersion.", "check_against_measurements": {"summary": "Against measurements on dense films and bulk glasses of oxides and oxynitrides, this method's mean error, and its root-mean-square error in a change, were: density 1% low and 5% (45 cases); Young's modulus 18% low and 21% (29 cases); index 1% high and 3% (34 cases); dielectric constant κ 3% low and 37% (76 cases); Tauc gap 13% low and 23% (31 cases, and 1 with no value). Over amorphous materials of all sorts, they were 1% high and 2% for 50 bond lengths, and 1% high and 13% for 53 coordination numbers. No formation energy or thermal conductivity was compared.", "properties": {"density": {"bar": "met", "least_change_taken_as_resolved": "12%"}, "Young's modulus": {"bar": "missed, with an error in a change of 21% (23% among films), against a bar of 11% and 64% for predicting no change", "least_change_taken_as_resolved": "26%"}, "refractive index": {"bar": "missed, with an error in a change of 4.1% among films, against a bar of 3.5% and 19% for predicting no change", "least_change_taken_as_resolved": "7%"}, "dielectric constant κ": {"bar": "missed, with an error in a change of 37% (45% among films), against a bar of 15% and 90% for predicting no change", "least_change_taken_as_resolved": "57%"}, "Tauc gap": {"bar": "missed, with an error in a change of 23%, against a bar of 9% and 39% for predicting no change", "least_change_taken_as_resolved": "26%"}, "mean bond length": {"bar": "missed, with an error in a change of 2.7% among films, against a bar of 2% and 22% for predicting no change", "least_change_taken_as_resolved": "4%"}, "mean coordination number": {"bar": "missed, with an error in a change of 13% (15% among films), against a bar of 10% and 69% for predicting no change", "least_change_taken_as_resolved": "17%"}}}, "known_limit": "In the comparison with measurements, five of nine films with much La or Zr had a calculated κ of 1.6 to 1.8 times the measured one, though two of LaLuO₃ had a third too little. So a rise in κ that comes from adding either may not be real.", "atoms_in_the_cell": {"Al": 2, "O": 67, "Ti": 3, "Zr": 29}, "density_g_per_cm3": 5.365, "youngs_modulus_gpa": 141.195, "mean_coordination": 6.382, "mean_bond_length_angstrom": 2.096, "formation_energy_ev_per_atom": -3.612, "static_dielectric_constant": 23.043, "refractive_index": 2.215, "tauc_gap_ev": 4.47, "bulk_modulus_gpa": 134.911, "shear_modulus_gpa": 53.258, "electronic_dielectric_constant": 4.728, "hse06_gap_between_levels_at_gamma_ev": 4.542, "failures": [], "structure_from_the_learned_potential": {"cubic_cell_side_angstrom": 10.657, "positions_angstrom": {"Al": [[5.307, 5.199, 0.828], [0.6, 9.087, 9.559]], "O": [[8.06, 0.803, 4.247], [5.397, 3.634, 8.782], [9.684, 9.326, 4.322], [4.881, 9.565, 3.281], [9.835, 5.486, 7.705], [5.177, 1.412, 3.608], [4.657, 6.741, 0.281], [7.093, 6.067, 7.847], [1.373, 3.376, 2.248], [8.003, 3.485, 8.753], [1.968, 7.693, 9.461], [5.366, 2.393, 6.517], [1.562, 10.54, 9.018], [2.83, 2.1, 3.815], [0.717, 5.314, 4.042], [3.438, 0.728, 1.772], [6.726, 1.867, 1.6], [3.769, 9.247, 0.27], [2.026, 9.182, 6.82], [8.988, 7.695, 6.098], [2.099, 5.284, 7.037], [4.396, 7.26, 8.07], [1.147, 9.235, 0.657], [1.683, 10.387, 3.322], [10.631, 0.812, 1.68], [6.117, 3.58, 4.271], [3.713, 7.329, 5.606], [7.894, 2.525, 6.159], [4.04, 3.934, 1.107], [2.103, 2.728, 6.496], [8.497, 3.24, 3.183], [5.065, 4.99, 6.517], [10.352, 1.946, 7.833], [8.906, 6.854, 9.982], [6.804, 8.523, 6.986], [6.152, 9.125, 1.114], [1.554, 5.86, 0.973], [1.249, 7.71, 2.877], [10.516, 8.306, 8.067], [3.627, 7.209, 2.671], [7.794, 5.144, 5.468], [6.812, 4.459, 0.269], [2.482, 3.903, 9.049], [8.586, 1.825, 10.604], [9.24, 4.878, 1.357], [9.521, 9.834, 9.783], [7.104, 8.542, 9.492], [0.925, 7.207, 5.671], [9.091, 6.27, 3.709], [10.417, 3.723, 5.863], [1.908, 1.885, 0.288], [9.837, 7.843, 1.541], [6.255, 0.119, 5.864], [5.58, 5.344, 2.619], [0.077, 4.087, 9.887], [0.637, 0.386, 5.877], [4.531, 9.982, 8.543], [8.951, 10.409, 6.756], [3.635, 1.597, 8.331], [8.527, 10.101, 1.924], [3.195, 4.65, 4.199], [7.297, 6.974, 1.797], [3.749, 0.287, 6.042], [5.113, 1.093, 10.518], [6.453, 7.74, 4.511], [6.882, 1.0, 8.517], [0.083, 1.981, 3.937]], "Ti": [[5.305, 0.62, 7.442], [6.577, 1.834, 4.972], [1.611, 1.496, 2.188]], "Zr": [[2.121, 0.62, 7.197], [7.719, 9.359, 5.306], [2.438, 6.612, 4.241], [8.116, 8.47, 0.661], [6.554, 2.53, 10.127], [1.955, 3.943, 0.319], [3.505, 0.12, 4.09], [8.423, 7.599, 8.119], [5.6, 7.692, 2.63], [8.734, 1.568, 2.088], [1.389, 3.426, 4.533], [9.814, 5.804, 5.582], [8.824, 4.877, 10.056], [0.067, 9.053, 6.142], [4.44, 3.471, 3.173], [5.455, 0.306, 1.744], [0.595, 3.954, 7.885], [10.612, 9.504, 2.478], [5.625, 6.948, 6.372], [2.391, 7.29, 7.488], [2.468, 7.716, 0.946], [3.191, 0.449, 10.197], [8.938, 0.836, 8.824], [9.656, 1.619, 5.609], [3.788, 3.659, 7.493], [5.126, 8.35, 9.637], [10.507, 6.091, 2.246], [6.881, 4.078, 7.134], [7.572, 4.948, 3.335]]}}, "structure_relaxed_by_dft": {"cubic_cell_side_angstrom": 10.661, "positions_angstrom": {"Al": [[5.301, 5.203, 0.817], [0.59, 9.102, 9.567]], "O": [[8.069, 0.806, 4.245], [5.396, 3.63, 8.783], [9.701, 9.35, 4.328], [4.903, 9.565, 3.285], [9.852, 5.496, 7.7], [5.188, 1.383, 3.611], [4.637, 6.745, 0.283], [7.108, 6.055, 7.828], [1.433, 3.404, 2.283], [8.005, 3.473, 8.754], [1.983, 7.719, 9.47], [5.369, 2.396, 6.5], [1.543, 10.55, 9.019], [2.858, 2.093, 3.861], [0.722, 5.33, 4.04], [3.421, 0.754, 1.809], [6.686, 1.873, 1.588], [3.771, 9.285, 0.3], [2.04, 9.193, 6.831], [8.999, 7.708, 6.093], [2.118, 5.281, 7.031], [4.402, 7.265, 8.079], [1.147, 9.263, 0.652], [1.685, 10.379, 3.34], [10.62, 0.828, 1.731], [6.141, 3.561, 4.226], [3.719, 7.34, 5.604], [7.898, 2.531, 6.14], [4.046, 3.934, 1.092], [2.109, 2.732, 6.511], [8.537, 3.21, 3.187], [5.069, 4.988, 6.508], [10.354, 1.959, 7.83], [8.909, 6.837, 9.987], [6.818, 8.519, 6.981], [6.141, 9.112, 1.092], [1.546, 5.87, 0.963], [1.244, 7.725, 2.867], [10.527, 8.309, 8.077], [3.632, 7.215, 2.67], [7.812, 5.134, 5.452], [6.807, 4.456, 0.267], [2.472, 3.899, 9.056], [8.57, 1.821, 10.603], [9.226, 4.878, 1.382], [9.509, 9.832, 9.789], [7.095, 8.504, 9.489], [0.941, 7.221, 5.676], [9.098, 6.279, 3.703], [10.429, 3.728, 5.858], [1.872, 1.886, 0.322], [9.843, 7.849, 1.517], [6.272, 0.112, 5.88], [5.584, 5.343, 2.603], [0.067, 4.077, 9.898], [0.629, 0.386, 5.895], [4.542, 9.977, 8.535], [8.953, 10.435, 6.766], [3.624, 1.59, 8.344], [8.515, 10.092, 1.921], [3.22, 4.664, 4.185], [7.307, 6.97, 1.801], [3.763, 0.287, 6.059], [5.078, 1.092, 10.517], [6.467, 7.742, 4.511], [6.871, 1.012, 8.516], [0.173, 1.987, 3.96]], "Ti": [[5.29, 0.613, 7.447], [6.566, 1.82, 4.972], [1.594, 1.517, 2.253]], "Zr": [[2.119, 0.626, 7.203], [7.726, 9.36, 5.304], [2.446, 6.621, 4.24], [8.114, 8.469, 0.65], [6.537, 2.516, 10.13], [1.929, 3.94, 0.318], [3.511, 0.104, 4.104], [8.434, 7.588, 8.122], [5.61, 7.687, 2.636], [8.697, 1.55, 2.06], [1.432, 3.456, 4.562], [9.814, 5.808, 5.574], [8.813, 4.861, 10.075], [0.071, 9.062, 6.15], [4.448, 3.458, 3.146], [5.425, 0.288, 1.732], [0.593, 3.951, 7.889], [10.615, 9.506, 2.483], [5.63, 6.953, 6.378], [2.393, 7.299, 7.491], [2.469, 7.725, 0.944], [3.148, 0.467, 10.224], [8.938, 0.835, 8.798], [9.665, 1.636, 5.582], [3.789, 3.668, 7.498], [5.115, 8.364, 9.655], [10.51, 6.109, 2.245], [6.889, 4.07, 7.126], [7.601, 4.932, 3.292]]}}, "run_times": ["melt and quench on the learned potential PET-MAD-S 1.6 (with VASP's single points, to correct its pressure), 6 runs (98 to 101 atoms): 3,605 to 4,535 s each on 4 vCPUs (Intel Xeon).", "r²SCAN+rVV10 relaxation in VASP, 6 runs (98 to 101 atoms): 389 to 1,956 s each on 16 vCPUs (AMD EPYC, Intel Xeon).", "r²SCAN response to a field in VASP, 4 runs (98 to 101 atoms): 1,248 to 2,524 s each on 16 vCPUs (AMD EPYC, Intel Xeon).", "r²SCAN+rVV10 force constants in VASP, 4 runs (98 to 101 atoms): 696 to 947 s each on 16 vCPUs (AMD EPYC).", "r²SCAN+rVV10 elastic constants in VASP, 6 runs (98 to 101 atoms): 764 to 2,052 s each on 16 vCPUs (AMD EPYC, Intel Xeon).", "HSE06 levels in VASP, 4 runs (98 to 101 atoms): 213 to 297 s each on 16 vCPUs (AMD EPYC, Intel Xeon).", "r²SCAN optical spectrum in VASP, 4 runs (98 to 101 atoms): 850 to 1,341 s each on 16 vCPUs (AMD EPYC, Intel Xeon)."]}